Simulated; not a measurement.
{"formula": "K2VBr4", "space_group": "Cmmm", "property": "Bader charges", "method": {"name": "r²SCAN+U+rVV10 (U = 1 eV on V), with Bader's analysis of the density", "program": "our DFT code", "known_error": "In our tests on over 100 crystals, our DFT code's and VASP's mean charges of an element differed by 0.01 e in the median, and by about 0.3 e at most, in perchlorates, where our DFT code's match a calculation with all the electrons."}, "notes": ["A Bader charge is not an oxidation state: in a salt it's usually smaller, and in an alloy it also counts how the atoms share the space.", "Our own script averages the atoms' charges, and gives any maximum of the density on a bond between two like atoms of a non-metal or metalloid to those atoms.", "The remaining notes are on the crystal's structure and ground state.", "In our tests on five chlorides and bromides, the gap in r²SCAN with a U was up to 1.5 eV too narrow.", "r²SCAN+U+rVV10 can choose the wrong magnetic order, or give one to a crystal that really has none."], "caution": "The crystal's structure or ground state is in some doubt; see the notes after the results.", "values": {"mean_charges_e": {"K": 0.84, "V": 1.36, "Br": -0.76}, "mean_basin_volumes_Å3": {"K": 21.6, "V": 13.0, "Br": 38.8}}, "structure": {"cell": {"a": 9.707, "b": 12.631, "c": 4.079}, "sites": [["K", "4e", 0.25, 0.25, 0], ["V", "2c", 0.5, 0, 0.5], ["Br", "4g", 0.3149, 0, 0], ["Br", "4j", 0, 0.2881, 0.5]], "relaxed_in": "r²SCAN+U+rVV10 (U = 1 eV on V)", "starting_structure": "a calculated one, made by putting other elements into a structure from the Materials Project or the Crystallography Open Database and relaxing it with the learned potential PET-OMat"}, "ground_state": {"method": "r²SCAN+U+rVV10", "program": "our DFT code", "energy_above_hull_meV_per_atom": 57, "magnetic_order": "ferromagnetic", "kind_of_order_is_decided_in_this_method": false}, "notes_on_the_results": {"notes": ["The basins leave out 15% of the cell, where the density is under 0.001 electrons per bohr³.", "The remaining notes are on the crystal's structure and ground state.", "The magnetic order is undecided, since the lowest states are too close to rank with confidence.", "The gap depends on the order: in r²SCAN+U+rVV10 and on the same k-points, another state, with opposed spins and no net moment, has a gap that is 0.11 eV wider."]}, "run_times": {"this_property": ["Our DFT code, r²SCAN+U+rVV10 single point with Bader charges (7 atoms, 168 k-points, spin-polarised): 61 s on 4 vCPUs (Intel Xeon)."]}}